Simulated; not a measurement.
{"formula": "Cs2NaCrF6", "space_group": "R-3m", "property": "orbital make-up of the electronic states", "method": {"name": "r²SCAN+U (U = 1 eV on Cr), with Löwdin's projections of the states", "program": "our DFT code", "known_error": "In our tests on eleven compounds of Cr to Ni, VASP's U, which acts on other orbitals than our DFT code's, gave the d states 1 to 9 points more of the valence edge, in one made the lowest empty state another band's, and moved the d states' centre up by up to 0.4 eV and the anion's p down by up to 0.6 in the five where those were compared, while another choice of orbitals often changes a share by 10 to 60% of itself."}, "notes": ["Our DFT code projects the states on free atoms' orbitals, made orthogonal by Löwdin's method, and our own script averages over energy, so counts and shares are approximate.", "A shell's centre is the mean energy of the middle 80% of its filled states, over all its element's atoms, and its marks are the means around their 10% and 90% points. Its count includes its share of the bonds, so a formally empty shell has one too.", "What a shell has below the lowest energy that is counted, as in the 2s bands of N, O and F, is left out, so its count can be short.", "Energies are from the valence-band top, and states are counted down to −12 eV, or −17 for Cs 5p. A shell may have gaps between its marks, so its centre is a mean and needn't be a level. Weight in a distant band can pull a mark far out, and the centre too.", "The U lowers the filled states of the shell that it acts on and raises the empty ones, so these figures depend on its size.", "The shares of the highest filled and the lowest empty state are means over any states that are degenerate with them. Those within 0.3 eV can differ, since a flatter band nearby can outweigh that state.", "The rest of the states lies in shells that aren't named, such as most elements' outer s, or in no orbital, as between the atoms. Most metals' empty p shells aren't projected on, so their neighbours' counts and shares take in part of that weight.", "The empty d shell of Cs isn't projected on, so the other atoms' shares take in part of that weight.", "These states are calculated without spin–orbit coupling, which would split Cs 5p.", "The remaining notes are on the crystal's structure and ground state.", "In our tests on five chlorides and bromides, the gap in r²SCAN with a U was up to 1.5 eV too narrow. We have tested no fluoride, whose gap may be several eV too narrow.", "r²SCAN+U can choose the wrong magnetic order, or give one to a crystal that really has none."], "caution": "The crystal's structure or ground state is in some doubt; see the notes after the results.", "values": {"filled_shells": {"Cs 5p": {"electrons_per_atom": 5.9, "centre_eV": -6.4, "lower_mark_eV": -6.8, "upper_mark_eV": -4.8}, "Cr 3d": {"electrons_per_atom": 3.9, "centre_eV": -1.96, "lower_mark_eV": -4.6, "upper_mark_eV": 0.0}, "F 2p": {"electrons_per_atom": 5.7, "centre_eV": -3.28, "lower_mark_eV": -4.6, "upper_mark_eV": -2.4}}, "shares_within_0.3_eV_of_the_valence_band_top_percent": {"Cr 3d": 68, "F 2p": 28, "the rest": 4}, "shares_within_0.3_eV_of_the_conduction_band_bottom_percent": {"Cr 3d": 73, "F 2p": 19, "the rest": 7}, "shares_of_the_highest_filled_state_percent": {"Cr 3d": 67, "F 2p": 30, "the rest": 4}, "shares_of_the_lowest_empty_state_percent": {"Cr 3d": 74, "F 2p": 17, "the rest": 9}, "other_spins_edge_below_the_valence_band_top_eV": 2.24, "other_spins_edge_above_the_conduction_band_bottom_eV": 0.86, "top_and_bottom_have_opposite_spins": false}, "structure": {"cell": {"a": 6.232, "c": 30.254}, "sites": [["Cs", "6c", 0, 0, 0.1279], ["Cs", "6c", 0, 0, 0.2822], ["Na", "6c", 0, 0, 0.4033], ["Cr", "3a", 0, 0, 0], ["Cr", "3b", 0, 0, 0.5], ["F", "18h", 0.142, 0.858, 0.4617], ["F", "18h", 0.1471, 0.8529, 0.0362]], "relaxed_in": "r²SCAN+U (U = 1 eV on Cr)", "starting_structure": "a measured one from the Crystallography Open Database"}, "ground_state": {"method": "r²SCAN+U", "program": "our DFT code", "energy_above_hull_meV_per_atom": 0, "magnetic_order": "ferromagnetic", "kind_of_order_is_decided_in_this_method": false}, "notes_on_the_results": {"notes": ["The highest energy at which Cs 5p holds most of the states is −5.92 eV, and the next band begins 0.85 eV above that.", "The remaining notes are on the crystal's structure and ground state.", "The magnetic order is undecided, since the lowest states are too close to rank with confidence."]}, "run_times": {"this_property": ["Our DFT code, r²SCAN+U single point with density of states (20 atoms, 5×5×5 k-mesh, 11×11×11 k-mesh for the density of states, spin-polarised): 70 s on 16 vCPUs (AMD EPYC)."]}}